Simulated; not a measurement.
{"property": "XPS core-level shifts at a defect", "host": "cubic BN", "formula": "BN", "space_group": "F-43m", "defect": "an interstitial B", "symbol": "B_i(+1)", "charge": 1, "series": ["Core-level shifts of the host's atoms around native defects in cubic BN"], "method": "Every value is calculated by DFT, and not measured, in the plane-wave PAW program VASP 6.6.1. The cell has 216 sites, on a lattice from r²SCAN in our DFT code, with one mean-value k-point, a cutoff of 410 eV and the PAW files B_GW and N. The start is the lowest state of this charge in an earlier search of many sites, shapes and spins, in r²SCAN and HSE06. Its relaxation is in the meta-GGA r²SCAN, as a closed shell. That state's bonds, charges and core levels are used to choose at most three atoms, within 5.5 Å of the defect. On that structure, r²SCAN, the screened hybrid HSE06 and the GGA PBEsol give each one's binding energy as the difference of two total energies (ΔSCF), without and with a whole core hole. Its electron leaves the cell, the valence electrons relax, and the atoms and the other core electrons are held. The hole has no spin, and there is no spin–orbit coupling. Such an energy holds a constant of the PAW file, so only its shift is given, from a reference in the same supercell. Our own code aligns each cell with the perfect one by its far atoms' core levels, and takes out the potential of a charged defect's images, as Kumagai and Oba's point charges (Phys. Rev. B 89, 195205) in the crystal's calculated static permittivity. Bader charges are from critic2, with the smooth valence density summed in the whole density's basins, so they can differ from all-electron ones. The warm-ups start from neutral atoms' density, which in a charged cell draws a harmless warning from VASP's mixer (BRMIX).", "definitions": "A positive shift is to a higher binding energy. It's that between two peaks of one sample, with one Fermi level, in the limit of few defects. A defect that moves the Fermi level also moves all the peaks together, which isn't counted. A charged defect's own potential is counted, with no screening by free carriers or by a nearby defect of the other sign. The initial-state part is from the Kohn–Sham core level in the ground state, and the screening part is the rest, which is negative where the electrons screen the hole better than at the reference. The final state is the one that an SCF with a closed shell reached, and there are no satellites, widths or intensities. Few atoms lie beside a dilute defect, so a shift doesn't show that its peak could be seen. A small v is a vacancy.", "lab_check": "This method missed its lab check, whose mark was a mean miss of 25%. On 36 shifts of a host's atom with one or two known bonds changed, r²SCAN's mean miss was 0.63 eV, or 56% of the measured shifts' mean size (59% in HSE06 and 52% in PBEsol). Of the 34 that were measured at 0.3 eV or more, it gave 33 the right sign and 1 almost no shift, but it gave the smaller shift of Si–H in silicon the wrong sign. All are lines of O, C, Si, Ge or As, so no metal's line was checked, and none was measured at a lone defect in a bulk crystal. They are of the same bond at a surface, at an interface or in a film, where its strain, screening and charge differ. Our shift was too large in 13 of the 14 where our defect was charged (mostly O–H), and too small in 15 of the 22 where it was neutral. On 6 shifts between two forms of a guest, mostly in heavily doped or implanted samples, r²SCAN's mean miss was 2.55 eV (89%), with every sign right. Most of that miss is from two shifts in SiO₂ between forms of opposite charge, which it made about 2.5 times too large.", "known_error": "In our tests in r²SCAN, a cell about twice as large moved 35 shifts at 16 charged defects by a mean 0.02 eV (1.5% of their mean size) and at most 0.08, and 12 shifts at 6 neutral ones by a mean 0.04 eV (6%) and at most 0.15, at a deep defect in silicon. A cutoff of 600 eV with harder PAW files for the light elements moved 20 shifts by a mean 0.01 eV (0.7%). Like atoms' core levels in the perfect cells differ by up to 0.04 eV, and mostly by under 0.01, so a shift of under 0.1 eV means little. Searching 47 defects again, with three times the random moves, found a state that was over 0.1 eV lower at 5 of their 154 stable charges (3%), all in oxides.", "notes": ["In our test on one pair of gas molecules, the frozen core of this PAW file for B made the B 1s shift 7% larger than all-electron ΔSCF's in PySCF."], "lines": [{"line": "B 1s", "atom": "B1", "which": "part of the defect itself, on no site of B's own or sharing one", "neighbours_in_r²SCAN": "1 B at 1.43 Å and 2 N at 1.43 Å", "against": "the line of B in the perfect crystal", "shift_eV": {"r²SCAN": -0.81, "HSE06": -0.76, "PBEsol": -0.79}, "agreement_between_methods": "The three methods agree on the sign. They span 0.05 eV, or 6% of their mean size.", "parts_in_r²SCAN_eV": {"initial_state": -0.82, "screening": 0.01}, "alignment_and_images_included_in_r²SCAN_eV": 0.59, "reference_sites_in_r²SCAN": [{"neighbours": "4 N at 1.56 Å", "Bader_charge_e": 2.19}]}, {"line": "N 1s", "atom": "N4", "which": "of the N at and around the defect, the one with the largest initial-state shift, which is on or near a site of its own, 1.4 Å from the nearest part of the defect", "neighbours_in_r²SCAN": "4 B at 1.43 to 1.63 Å", "against": "the line of N in the perfect crystal", "shift_eV": {"r²SCAN": 0.9, "HSE06": 0.91, "PBEsol": 0.89}, "agreement_between_methods": "The three methods agree on the sign. They span 0.02 eV, or 2% of their mean size.", "parts_in_r²SCAN_eV": {"initial_state": 0.96, "screening": -0.06}, "alignment_and_images_included_in_r²SCAN_eV": 0.58, "reference_sites_in_r²SCAN": [{"neighbours": "4 B at 1.56 Å", "Bader_charge_e": -2.19}]}, {"line": "B 1s", "atom": "B14", "which": "of the B at and around the defect, the one with the largest initial-state shift, which is on or near a site of its own, 2.7 Å from the nearest part of the defect", "neighbours_in_r²SCAN": "4 N at 1.55 to 1.63 Å", "against": "the line of B in the perfect crystal", "shift_eV": {"r²SCAN": 0.88, "HSE06": 0.93, "PBEsol": 0.87}, "agreement_between_methods": "The three methods agree on the sign. They span 0.06 eV, or 7% of their mean size.", "parts_in_r²SCAN_eV": {"initial_state": 0.97, "screening": -0.09}, "alignment_and_images_included_in_r²SCAN_eV": 0.56, "reference_sites_in_r²SCAN": [{"neighbours": "4 N at 1.56 Å", "Bader_charge_e": 2.19}]}], "structure_in_r²SCAN": {"shape": "One B lies 0.71 Å from a 4-fold site of B, with 1 B at 1.43 Å and 2 N at 1.43 Å. Of the host's other atoms, these have drawn apart: N–B from 1.56 to 2.29 Å and N–B from 1.56 to 2.28 Å.", "largest_force_eV_per_Å": 0.02, "triplet_above_the_closed_shell_at_this_structure_and_k_point_eV": 2.67, "nearest_and_most_shifted_atoms": {"columns": "atom, x, y and z (Å from the defect's middle), and initial-state shift (eV; B 1s and N 1s) from its own site in the perfect crystal, or for one of the defect's own atoms from its reference", "rows": ["B1 0.000 0.000 0.000 -0.82", "N2 -0.965 0.965 -0.410 +0.95", "B3 0.003 -0.001 1.425 -0.82", "N4 0.966 -0.967 -0.408 +0.96", "B5 -1.864 -0.004 -1.196 +0.76", "B6 0.004 1.865 -1.195 +0.76", "B7 0.000 -1.867 -1.194 +0.76", "B8 1.868 0.001 -1.194 +0.76", "N9 -0.963 -0.969 1.834 +0.95", "N10 0.969 0.963 1.835 +0.94", "N11 -0.916 -0.920 -2.049 +0.69", "N12 0.920 0.916 -2.049 +0.69", "B13 -1.806 1.806 0.696 +0.97", "B14 1.810 -1.809 0.698 +0.97", "B15 -1.805 -1.810 0.728 +0.97", "B16 1.810 1.806 0.728 +0.97"]}, "primitive_cell_Å": ["1.8049 -1.8049 0.0000", "-1.8049 0.0000 -1.8049", "1.8049 1.8049 0.0000"], "supercell_matrix": [[-3, 0, 3], [-3, 0, -3], [-3, -6, -3]], "nearest_image_Å": 10.8}, "run_times": ["r²SCAN relaxation in VASP, with core levels and a triplet's single point (217 atoms): 459 s on 16 vCPUs (AMD EPYC).", "r²SCAN relaxation of the perfect cell in VASP, with core levels (216 atoms): 154 s on 16 vCPUs (AMD EPYC).", "r²SCAN single point in VASP, and its Bader charges in critic2, 2 runs (216 to 217 atoms): 118 to 168 s each on 16 vCPUs (AMD EPYC, Intel Xeon).", "r²SCAN single points without a core hole and with each, in VASP, from a semilocal warm-up, 3 runs (216 to 217 atoms): 161 to 410 s each on 16 vCPUs (AMD EPYC).", "HSE06 single point without a core hole, in VASP, from a semilocal warm-up, 2 runs (216 to 217 atoms): 555 to 645 s each on 16 vCPUs (AMD EPYC, Intel Xeon).", "HSE06 single point with a core hole, in VASP, from a semilocal warm-up, 5 runs (216 to 217 atoms): 255 to 511 s each on 16 vCPUs (AMD EPYC, Intel Xeon).", "PBEsol single points without a core hole and with each, in VASP, from a semilocal warm-up, 3 runs (216 to 217 atoms): 101 to 264 s each on 16 vCPUs (AMD EPYC).", "PBEsol single point without a core hole, in VASP, from a semilocal warm-up (216 atoms): 150 s on 16 vCPUs (AMD EPYC)."]}